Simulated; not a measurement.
{"formula": "SrRu2Ge2B", "space_group": "P4/mmm", "property": "electric field gradients and quadrupole couplings", "method": {"name": "r²SCAN", "program": "dft", "known_error": "In our tests on 74 crystals, 83 quadrupole couplings of various elements lay typically 10% from the measured ones, and within 25% four times in five, though small ones can be far off."}, "notes": ["The gradients are for atoms at rest. Vzz is the tensor's principal value of largest size. A coupling is the size of eQVzz/h, for the isotope's tabulated quadrupole moment Q (Stone, IAEA, INDC(NDS)-0833, 2021)."], "caution": "Some of these results are doubtful; see the notes after them.", "values": {"sites": {"Sr": {"Vzz_1e21_V_per_m2": -3.6, "asymmetry": 0.0, "isotope": "87Sr", "quadrupole_coupling_size_MHz": 26.5, "highest_NQR_line_MHz": 4.42}, "Ru": {"Vzz_1e21_V_per_m2": 5.21, "asymmetry": 0.3, "isotope": "101Ru", "quadrupole_coupling_size_MHz": 58.0, "highest_NQR_line_MHz": 17.1}, "Ge": {"Vzz_1e21_V_per_m2": 4.99, "asymmetry": 0.0, "isotope": "73Ge", "quadrupole_coupling_size_MHz": 23.6, "highest_NQR_line_MHz": 3.94}, "B": {"Vzz_1e21_V_per_m2": 1.85, "asymmetry": 0.0, "Vzz_axis": "along c", "isotope": "11B", "quadrupole_coupling_size_MHz": 1.81, "highest_NQR_line_MHz": 0.906}}}, "structure": {"cell": {"a": 4.179, "c": 5.68}, "sites": [["Sr", "1a", 0, 0, 0], ["Ru", "2e", 0, 0.5, 0.5], ["Ge", "2h", 0.5, 0.5, 0.2336], ["B", "1b", 0, 0, 0.5]], "relaxed_in": "r²SCAN", "starting_structure": "a calculated one, made by putting other elements into a structure from the Materials Project or the Crystallography Open Database and relaxing it with the learned potential PET-OMat"}, "ground_state": {"method": "r²SCAN", "program": "dft", "energy_above_hull_meV_per_atom": 46, "magnetic_order": "none"}, "notes_on_the_results": {"notes": ["By Löwdin's projections, B's p orbital along the axis of Vzz holds 0.61 electrons, and the two across it 0.85 each on average. These counts move charge from anions to cations, so they compare only between sites with like neighbours, and to about 0.03 electron. In our tests such counts followed large changes of a gradient, but not always those of about 10%.", "At Sr, Ru and Ge, a coarser mesh of k-points may change the gradient by up to a quarter, or by 0.04 × 10²¹ V/m² where it is small."]}, "run_times": {"this_property": ["r²SCAN single point with electric field gradients (6 atoms, 3,920 k-points): 10 s on 16 vCPUs (AMD EPYC).", "r²SCAN single point with electric field gradients (6 atoms, 1,936 k-points): 18 s on 4 vCPUs (AMD EPYC).", "r²SCAN single point (6 atoms, 864 k-points): 13 s on 4 vCPUs (AMD EPYC).", "Together these used 4.7 vCPU-minutes."]}}